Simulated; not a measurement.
{"formula": "MnGa2Se2S2", "space_group": "C2", "property": "refractive index and optical absorption", "method": {"name": "r²SCAN by independent particles, moved to HSE06's gap, without excitons, local fields, phonons or spin–orbit coupling", "program": "dft", "known_error": "We have no test on magnets, and in our tests on 54 other crystals with direct gaps over 1.2 eV, it missed the refractive index measured below the gap by 3% on average."}, "notes": ["In a magnet one shift for all transitions is crude, and those within an ion's own shell, which colour many such crystals, are missing.", "The onsets share the error of HSE06's gap. In our tests on eight chalcogenides of divalent manganese, HSE06 missed the measured gap by 0.3 eV on average, and was about 1 eV too narrow in the one oxide.", "The remaining notes are on the crystal's structure and ground state.", "r²SCAN can choose the wrong magnetic order, or give one to a crystal that really has none."], "caution": "The crystal's structure or ground state is in some doubt; see the notes after the results.", "values": {"refractive_index_at_long_wavelengths": 2.4, "electronic_permittivity": 5.77, "refractive_index_at_589_nm": 2.54, "refractive_index_at_589_nm_by_polarisation": {"nearly perpendicular to the ac plane": 2.52, "at 12° from a": 2.55, "at 56° from c": 2.55}, "birefringence_at_long_wavelengths": 0.025, "birefringence_at_589_nm": 0.031, "abbe_number": 13, "onset_of_direct_absorption_at_1_per_μm_eV": 3.18, "onset_above_band_gap_eV": 0.06, "onset_of_direct_absorption_at_10_per_μm_eV": 3.57, "direct_absorption_at_589_nm_per_μm": 0, "efficiency_of_an_ideal_solar_cell_0.5_μm_thick_by_direct_absorption_percent": 2.9}, "structure": {"cell": {"a": 7.829, "b": 10.535, "c": 5.525, "beta": 133.8}, "sites": [["Mn", "2a", 0, 0, 0], ["Ga", "2a", 0, 0.5078, 0], ["Ga", "2b", 0, 0.2632, 0.5], ["Se", "4c", 0.232, 0.6437, 0.4867], ["S", "4c", 0.2311, 0.3793, 0.9875]], "relaxed_in": "r²SCAN", "starting_structure": "a calculated one from the Open Quantum Materials Database"}, "ground_state": {"method": "r²SCAN", "program": "dft", "energy_above_hull_meV_per_atom": 4, "magnetic_order": "antiferromagnetic"}, "notes_on_the_results": {"notes": ["Every transition is moved up by 0.74 eV, which makes the least direct gap 3.12 eV, as in HSE06. That is also its band gap.", "The transition across r²SCAN's least direct gap is allowed: its Kane energy 2|p|²/m is 1.33 eV, as a mean over polarisations. Another strong transition lies only 0.14 eV higher, and isn't counted.", "Some polarisation reaches 1 per μm at 3.13 eV, and at 3.27 eV all of them do, a spread of 0.14 eV. The first polarisation lies at 10° from b and the last at 36° from c, 89° apart.", "Up to 10 eV, the mean ε₂, smoothed by 0.1 eV, has a peak of 8.5 at 7.2 eV.", "Sunlight (AM1.5G) offers 1.3 mA/cm² above the band gap of 3.12 eV, of which a film 500 nm thick on a mirror, with no reflection at its front, absorbs 1.1. With only the radiative loss of a perfect absorber with that gap, a film's efficiency would be 2.9%.", "The remaining notes are on the crystal's structure and ground state.", "Without a U, the gap in r²SCAN of a compound with moments on an open d shell can be several times too narrow."]}, "run_times": {"this_property": ["HSE06 single point with band energies (14 atoms, 24 k-points, bands at 6 k-points, spin-polarised): 61 s on 16 vCPUs (AMD EPYC).", "r²SCAN single point with independent-particle optics (14 atoms, 128 k-points, 64-point k-mesh for the optics, 156 bands, k·p interpolation between the k-points, spin-polarised): 88 s on 16 vCPUs (AMD EPYC).", "r²SCAN single point with independent-particle optics (14 atoms, 128 k-points, 1 k-point for the optics, 35 empty bands, spin-polarised): 1.7 min on 16 vCPUs (AMD EPYC).", "Together these used 67 vCPU-minutes."]}}